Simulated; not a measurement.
{"formula": "Ba2Ir3O9", "space_group": "I23", "property": "barrier to an atom's migration", "of": {"atom": "O", "mechanism": "vacancy", "path": "the easiest"}, "method": {"name": "r²SCAN in a supercell, on paths from nudged elastic bands in the learned potential PET-OMat", "program": "The DFT code, with UPET 0.3.1 and ASE 3.30 for the paths"}, "notes": ["Those differ slightly, which adds to the error of any difference between the runs, and can by itself fail a check.", "The barrier is the least energy, above the lowest form of one isolated vacancy, at which the hops that were found join into an endless path. The energy to make the vacancy, its binding to other defects, and zero-point motion are left out.", "The supercell has 56 atoms and repeats every 8.2 Å, with the crystal's lattice held. The vacancy is neutral, since the crystal comes out as a metal. If the real one has a gap, its vacancy may be charged, and have another barrier.", "The potential's own figures and the size corrections come from structures that the learned potential PET-OMat relaxed and DFT didn't. The potential was trained on PBE.", "Each energy has its own size correction, for the strain between the defect and its periodic copies, which the potential finds in a cell of 224 atoms.", "An element's sites are numbered in the order in which the structure lists them.", "The search follows a limited number of forms and hops, and can miss a lower path.", "Fixed settings of the search for hops, unless a run says otherwise: BFGS relaxes the defect's forms to 0.015 eV/Å or for 150 steps, whichever comes first. Each hop is first relaxed halfway along, in up to 5 of the roomiest ways past the atoms in between. Only hops that may bear on a barrier, and a few more, get a band, by one of those ways. Another way gets one only if its middle lies below that band's top, so a lower way can be missed. A band starts with 5 to 9 images between its ends, and has springs of 1 eV/Å² and the improved tangent. FIRE moves it to 0.3 eV/Å or for 25 steps, and then, with its top image climbing and looser limits for the others, to 0.04 eV/Å or for 80 steps. A band that passes a resting place is split there. A top image that hasn't settled is then moved on its own, by BFGS. A hop is given up if its ends relax to other places, if over 0.12 eV/Å is left on its top image, or if an atom jumps over 2.2 Å between images. In a larger cell BFGS relaxes each form and saddle to 0.01 eV/Å or for 110 steps, with a saddle kept from moving along its band. Any band still running 120 minutes into the search is stopped, and so is any relaxation at 180 minutes.", "Fixed settings of DFT's correction of a hop: it takes up to 10 quasi-Newton steps, which start from the potential's force constants and move no atom over 0.2 Å. They end once the next is predicted to change the energy by under 0.02 eV, or 0.06 after the last that is allowed, and that change is added. A saddle whose first forces reach 0.15 eV/Å (rms) is also tested by a step off it, if any step is left.", "The values leave out spin–orbit coupling.", "The remaining notes are on the crystal's structure and ground state.", "Without a U, r²SCAN can turn an insulating oxide or halide with moments into a metal.", "The magnetic orders were compared without spin–orbit coupling, which is strong on Ir, and can change which is lowest.", "r²SCAN can give a metal moments that are too large, or that the real one lacks, and can choose the wrong order."], "caution": "Some of these results are doubtful; see the notes after them.", "values": {"barrier_eV": 1.1, "path_crosses_the_crystal": "in all three directions", "hops_calculated_in_DFT": [{"between": "O1 and O2", "length_Å": 2.79, "saddle_above_the_lowest_form_eV": 1.05}, {"between": "O1 and O2", "length_Å": 2.71, "saddle_above_the_lowest_form_eV": 1.1}], "neighbours_of_the_moving_atom": {"at_the_limiting_saddle": "2 Ir at 1.90 to 2.20 Å, 1 more Ir at 2.30 Å and 1 Ba at 2.80 Å", "nearest_other_atom_there": "O at 2.48 Å", "nearest_Ir_there_had_they_not_moved": "1.75 to 2.22 Å", "nearest_Ir_when_it_is_on_its_lattice_site": "2 at 1.95 to 1.98 Å"}, "size_correction_in_the_barrier_eV": 0.0, "by_the_learned_potential_alone": {"barrier_eV": 1.17, "energies_along_the_limiting_hop_without_size_correction_eV": [0.0, 0.37, 0.97, 1.16, 1.18, 0.85, 0.55], "limiting_hop_bows_by_Å": 0.4}}, "structure": {"cell": {"a": 9.455}, "sites": [["Ba", "8c", 0.1893, 0.1893, 0.1893], ["Ir", "12e", 0.3435, 0.5, 0], ["O", "12d", 0.3594, 0, 0], ["O", "24f", 0.0154, 0.3433, 0.7053]], "relaxed_in": "r²SCAN", "starting_structure": "a calculated one from the Materials Project"}, "ground_state": {"method": "r²SCAN", "program": "dft", "energy_above_hull_meV_per_atom": 0, "magnetic_order": "antiferromagnetic"}, "notes_on_the_results": {"notes": ["As the potential relaxes it, without DFT, the vacancy is lowest at O1. It is 0.52 eV higher at O2.", "The supercell's net moment is 0.0 μB with the vacancy at rest, and 1.7 at the saddle. Each was started from one pattern of spins, and other states of the spins or orbitals, which weren't searched, could shift the barrier.", "On the potential's vacancy and saddle, r²SCAN found forces of 0.24 eV/Å (rms). Relaxing them in r²SCAN moved atoms by up to 0.33 Å. That took 1 step for the vacancy and 3 steps for the saddle.", "Of 10 candidate hops, the potential has a finished band for 3. With no correction for the cell's size, it has the limiting hop's top at 1.18 eV. The lowest hop that this calculation left to the potential is one from O1 to O2, of 2.85 Å, with its top at 1.69 eV. Those with no finished band include one from O2 to O2, of 2.80 Å, whose roughly relaxed middle lies at 1.79 eV.", "To the potential this lattice is squeezed, with a mean pressure of 2.6 GPa, which can shift its own values. PET-OMat takes no spins as input, and learned mostly from parallel ones.", "In the supercell the potential has 1.18 eV for the saddle that limits its own easiest path, and on the same structures, with no atom moved, a second potential, MACE-MPA-0, has 1.32 eV.", "The remaining notes are on the crystal's structure and ground state.", "In its magnetic order, a distortion shifts atoms by up to 0.02 Å, which is averaged out in the structure that is given.", "Spin–orbit coupling takes the ground state's density of states at the Fermi level from 0.33 to 0.49 per eV per atom.", "Spin–orbit coupling takes the ground state's largest spin moment from 0.42 to 0.13 μB."]}, "run_times": {"this_property": ["The learned potential PET-OMat, relaxations and nudged elastic bands for a vacancy's hops, then single points of the smaller cell in MACE-MPA-0 (55 atoms, at least 3 paths, minima and saddles relaxed again with 223 atoms): 79 s on 16 vCPUs (Intel Xeon).", "The learned potential PET-OMat, finite-difference Hessian to precondition DFT's steps, 3 runs (55 atoms): 27 to 29 s each on 4 vCPUs (AMD EPYC), summing to 85 s.", "r²SCAN single point, with its SCF unconverged (55 atoms, 60 k-points, spin-polarised): 35 min on 16 vCPUs (AMD EPYC).", "r²SCAN single point (55 atoms, 60 k-points, spin-polarised): 36 min on 32 vCPUs (Intel Xeon).", "r²SCAN single point, 3 runs (55 atoms, 60 k-points, spin-polarised): 12 to 14 min each on 16 vCPUs (AMD EPYC), summing to 39 min.", "r²SCAN single point, 6 runs (55 atoms, 60 k-points, spin-polarised): 3.5 to 6.7 min each on 16 vCPUs, summing to 30 min.", "Together these used 47 vCPU-hours."]}}